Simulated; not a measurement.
{"formula": "Cr3Sb(PO4)4", "space_group": "Pm", "property": "effective masses", "method": {"name": "r²SCAN+U without spin–orbit coupling or phonons, as the bare bands' conductivity masses, averaged over each edge's carriers at 300 K", "program": "The DFT code and BoltzTraP2 26.3.1"}, "notes": ["A carrier's mass is the harmonic mean over directions.", "The distance to the next band is the least at one k-point, among the states within 0.1 eV of the edge.", "A density-of-states mass is that of one band with both spins which would hold as many carriers.", "The moments are held in their order, which a real crystal may have lost at 300 K. Another order, even of nearly the same energy, can halve or double a heavy mass.", "Values are capped at 50 mₑ. A heavier mass is only rough, and the interpolation's noise can make it far too light.", "These masses can depend strongly on the U, and with the same U two codes differed by a quarter in one of our tests. Real carriers in such a crystal may hop as small polarons, which are left out.", "Coordinates of k are in the reciprocal axes of the conventional cell.", "The remaining notes are on the crystal's structure and ground state.", "In our tests on oxides, the gap in r²SCAN with a U missed measured ones by 0.5 eV on average, and was about as often too wide as too narrow.", "r²SCAN+U can choose the wrong magnetic order, or give one to a crystal that really has none."], "caution": "Some of these results are doubtful; see the notes after them.", "values": {"electron_mass_mₑ": 5.2, "electron_masses_by_direction_mₑ": {"along a": 3.1, "along b": 3.8, "along c": "over 50"}, "electron_density_of_states_mass_mₑ": 5.7, "effective_density_of_conduction_states_at_300_K_per_cm3": 3.4e+20, "conduction_bottom_at": "near k = (0, 0.15, 0.45)", "distance_to_the_next_conduction_band_of_its_spin_eV": 0.07, "distance_to_the_conduction_bottom_of_the_other_spin_eV": 1.37, "hole_mass_mₑ": 4.0, "hole_masses_by_direction_mₑ": {"along b": 1.6, "at 2° from a": 8.1, "at 2° from the normal to the ab plane": 41}, "hole_density_of_states_mass_mₑ": 3.1, "effective_density_of_valence_states_at_300_K_per_cm3": 1.4e+20, "valence_top_at": "zone-boundary point k = (0.5, 0.5, −0.5)", "distance_to_the_next_valence_band_of_its_spin_eV": 0.78, "distance_to_the_valence_top_of_the_other_spin_eV": 0.1}, "structure": {"cell": {"a": 4.802, "b": 5.753, "c": 9.992, "beta": 90.65}, "sites": [["Cr", "1a", 0, 0, 0], ["Cr", "1a", 0.3673, 0, 0.4823], ["Cr", "1b", 0.508, 0.5, 0.0367], ["Sb", "1b", 0.8766, 0.5, 0.5391], ["P", "1a", 0.5616, 0, 0.1764], ["P", "1a", 0.7846, 0, 0.6743], ["P", "1b", 0.0702, 0.5, 0.8678], ["P", "1b", 0.3295, 0.5, 0.3355], ["O", "1a", 0.0783, 0, 0.6204], ["O", "1a", 0.2498, 0, 0.1517], ["O", "1a", 0.6214, 0, 0.326], ["O", "1a", 0.7806, 0, 0.8248], ["O", "1b", 0.1538, 0.5, 0.7245], ["O", "1b", 0.2647, 0.5, 0.1878], ["O", "1b", 0.6419, 0.5, 0.3604], ["O", "1b", 0.7575, 0.5, 0.8859], ["O", "2c", 0.2153, 0.2901, 0.9437], ["O", "2c", 0.1904, 0.2873, 0.4061], ["O", "2c", 0.609, 0.2021, 0.6062], ["O", "2c", 0.7133, 0.2059, 0.101]], "relaxed_in": "r²SCAN+U (U = 1 eV on Cr)", "starting_structure": "a calculated one from the Materials Project"}, "ground_state": {"method": "r²SCAN+U", "program": "dft", "energy_above_hull_meV_per_atom": 91, "magnetic_order": "ferromagnetic", "kind_of_order_is_decided_in_this_method": false}, "notes_on_the_results": {"notes": ["The conduction band comes within 0.02 eV of its bottom at a point near k = (0, 0.14, 0) too.", "Electrons, whose edge lies at a point near k = (0, 0.15, 0.45): 3.15 mₑ along a, 3.83 along b and 730 along c, with a harmonic mean of 5.17. Their band comes within 0.02 eV of that edge at a point near k = (0, 0.14, 0). Their density-of-states mass, that of one band with both spins which would hold as many carriers as all their valleys do, is 5.70 mₑ. At the edge's own wavevector, the next band of its spin lies 0.63 eV higher. Among the states within 0.1 eV of the edge, that vertical distance falls to about 0.07 eV. The other spin's edge lies about 1.37 eV higher.", "HSE06 puts a band edge in another valley, so the masses may differ from these.", "The gap of these bands, 1.51 eV, is well under HSE06's, 2.59, but HSE06 can overstate the gaps of such compounds, so either may be the nearer.", "The remaining notes are on the crystal's structure and ground state.", "The magnetic order is undecided, since the lowest states are too close to rank with confidence.", "The gap depends on the order: in r²SCAN+U and on the same k-points, another state, with opposed spins and no net moment, has a gap that is 0.12 eV wider."], "on_the_method": {"known_error": "We have no test on magnets or on bands as narrow as its electrons' and holes', whose masses depend strongly on the functional and the U, and whose real carriers often hop as small polarons."}}, "run_times": {"this_property": ["r²SCAN+U single point with band energies, 6 runs (24 atoms, 144 k-points, spin-polarised): from 29 s (bands at 1 k-point) to 1.7 min (bands at 320 k-points) on 16 vCPUs (AMD EPYC), summing to 7.0 min.", "BoltzTraP2, band interpolation and Boltzmann transport (24 atoms, 5 bands, 553 irreducible k-points): 8 s on 4 vCPUs (AMD EPYC).", "Together these used 1.9 vCPU-hours."]}}